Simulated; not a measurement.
{"formula": "Sr2ZnSbP", "space_group": "P2_1/m", "property": "point defect", "of": {"defect": "Sb vacancy"}, "method": {"name": "r²SCAN+rVV10 supercell at one k-point, searched from several starting structures in PBEsol, corrected for its size, and set against HSE06's band edges", "program": "VASP 6.6.1, with our DFT code for the band edges and the permittivity, and pydefect 0.10.1 for the correction", "known_error": "Seven anion vacancies' levels were 0.6 eV from measured ones on average; formation energies were 0.5 eV off for Schottky and Frenkel pairs, nearly all in halides, and a like calculation of neutral oxygen vacancies was 0.8 eV off."}, "notes": ["Charges from +3 to +1 were calculated, in a supercell of 50 atoms whose images lie 11.1 Å apart. There, at one mean-value k-point, away from Γ, VASP relaxed seven defect structures with PBEsol, and then, with r²SCAN+rVV10, the best at each charge that the defect held. A relaxation stops, often at its first step in the second functional, once it is predicted to gain under 4 meV more in the first or 8 meV in the second, and that gain is counted. One that runs out of steps may have up to 50 meV left. The size correction (after Kumagai and Oba) uses a static permittivity of 12.8 to 18.1 by axis.", "The remaining notes are on the crystal's structure and ground state.", "Without spin–orbit coupling, a narrow gap in r²SCAN+rVV10 of a compound of Sb, Te, Hg or Tl can be too wide as well as too narrow."], "caution": "Some of these results are doubtful; see the notes after them.", "structure": {"cell": {"a": 7.528, "b": 4.423, "c": 9.309, "beta": 106.76}, "sites": [["Sr", "2e", 0.1894, 0.25, 0.3951], ["Sr", "2e", 0.2263, 0.25, 0.9698], ["Zn", "2e", 0.5143, 0.25, 0.7379], ["Sb", "2e", 0.6901, 0.25, 0.3018], ["P", "2e", 0.8259, 0.25, 0.8234]], "relaxed_in": "r²SCAN+rVV10", "starting_structure": "a calculated one from the Alexandria database"}, "values": {"host_band_gap_eV": 0.99, "stable_charges": [1, 0], "further_charges_may_be_stable": true, "transition_levels": [{"charges": "+1/0", "above_valence_band_eV": 0.96, "below_conduction_band_eV": 0.03, "kind": "shallow donor"}], "formation_energy_with_fermi_level_at_valence_band_top_eV": {"+3": 2.24, "+2": 1.93, "+1": 1.89, "0": 2.85}, "formation_energy_with_fermi_level_in_mid_gap_eV": 2.39, "growth_for_these_energies": {"favours_the_defect": "most", "chemical_potentials_from_elements_at_0_K_eV": {"Sb": -1.09}, "in_equilibrium_with": ["the phases into which the crystal would decompose, in its place", "solid Sr₂ZnSb₂ (structure by analogy)", "solid Sr₄Sb₃ from OQMD", "solid Sr₄Zn₅₁ from the Materials Project"]}, "opposite_growth": {"chemical_potentials_from_elements_at_0_K_eV": {"Sb": -0.68}, "in_equilibrium_with": ["the phases into which the crystal would decompose, in its place", "solid Sr₂ZnP₂ from Alexandria", "solid Sr₂ZnSb₂ (structure by analogy)", "solid Sr₅Sb₄ (structure by analogy)", "solid SrZn₂P₂ from the Materials Project"], "adds_to_formation_energy_eV": 0.41}}, "ground_state": {"method": "r²SCAN+rVV10", "program": "our DFT code", "energy_above_hull_meV_per_atom": 9, "magnetic_order": "none"}, "notes_on_the_results": {"notes": ["Aligned by the mean electrostatic potential, HSE06's valence-band top lies 0.22 eV below r²SCAN+rVV10's, and its conduction-band bottom 0.13 eV above r²SCAN+rVV10's, whose gap is 0.65 eV with the supercell's settings. These values leave out spin–orbit coupling, which narrows the ground state's gap by 0.03 eV. Unless it is said below, a deep level stays put while those edges move, so its depth changes by that edge's shift.", "The level (+1/0) is shallow: no supercell had that charge, and a hydrogen-like model with a calculated band mass of 0.63 free-electron masses binds it by roughly 0.034 eV.", "At a charge of +1, its 2 nearest Zn (at first 2.66 Å away) move about 0.05 Å inwards.", "At a charge of +3 it or the atoms near it can rearrange, but the best such structure that was found misses being stable by 0.35 eV where it comes nearest: its 2 nearest Zn (at first 2.66 Å away) move about 0.5 Å outwards.", "These energies put the crystal 9 meV per atom above its competing phases of other formulas, which is within the functional's error, so it is taken as level with them, which narrows the chemical potentials' range or fixes them.", "No run was made at a charge of 0, so a deeper state there isn't ruled out. No run was made at a negative charge, since the search stops where PBEsol shows no level of the defect's own for more electrons, so such a state isn't ruled out.", "With the Fermi level at the conduction-band bottom, P on Sb's site and a distant vacancy of P together cost 0.8 eV less, so there this vacancy may turn into such a pair."]}, "run_times": {"this_property": ["Our DFT code, r²SCAN single point, 2 runs (10 atoms): 16 s (36 k-points) and 20 s (140 k-points) on 4 vCPUs (AMD EPYC).", "Our DFT code, r²SCAN single point with band energies (10 atoms, 72 k-points, bands at 134 k-points): 14 s on 16 vCPUs (AMD EPYC).", "Our DFT code, r²SCAN single point with band energies, 2 runs (10 atoms, 72 k-points): 12 s (bands at 16 k-points) and 14 s (bands at 15 k-points) on 4 vCPUs (AMD EPYC).", "Our DFT code, HSE06 single point with band energies (10 atoms, 48 k-points, bands at 1 k-point): 1.7 min on 16 vCPUs (Intel Xeon).", "Our DFT code, r²SCAN single point with band energies (10 atoms, 72 k-points, bands at 4 k-points): 16 s on 4 vCPUs (Intel Xeon).", "Our DFT code, r²SCAN DFPT Γ-point phonons, permittivity and Born charges with their ground state (10 atoms, 72 k-points, 216-point k-mesh for the density and further k-points of its own for the field's response): 2.6 min on 16 vCPUs (Intel Xeon).", "pydefect, finite-size charge corrections, 10 runs: 1 to 2 s each on 4 vCPUs, summing to 17 s.", "Its runs, timed or not, include those on the perfect crystal, and any on an element, but not those behind its hull of competing phases."]}}